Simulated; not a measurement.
{"material": "amorphous SiO₂/largely crystalline HfO₂ with an oxide layer of 75% Y and 25% W", "family": "dipole layers between amorphous silica and largely crystalline hafnia", "design": {"dopant": "Y", "codopant": "W", "share": 25}, "added_cations_1e14_per_cm2": {"W": 1.81, "Y": 5.44}, "method": "Learned potentials made this structure. NEP89 quenched the two films, and PET-MAD relaxed them, and then, with every mass set to 25 u, melted the middle of the stack at 5000 K, held it at 3200 K for 4.5 ps, cooled it to 1400 K in 9 ps and then to 100 K, and relaxed it. r²SCAN at 500 eV (PAW, Γ point, dipole correction) then relaxed it for up to 12 steps, towards 0.12 eV/Å. Atoms tagged 0 stayed where the potentials put them, and those tagged 2 moved as one body. The undoped stacks' and crystalline oxides' values were calculated beforehand in the DFT code, with the same PAW files. A threshold shift is the vacuum step of a blank, which is the same stack with a layer of HfO₂, less this stack's.", "check_against_measurements": "This method missed its check: for six elements, differences between mean shifts were 0.32 V off, where 0.25 was allowed and predicting no change gives 0.44. That supports a large change's direction, and not its size. The other quantities are unchecked. No measured shift was compared for W. Measured with Y alone, in other stacks: −0.14 V for 0.1 nm of its oxide, and −0.22 V for 0.7 nm (Zheng et al., IEEE Transactions on Electron Devices, 2022).", "limits": "There is no silicon channel, gate metal or fixed charge, and the layer was put at the interface by hand. The potentials have no explicit long-range electrostatics. PET-MAD's energies favour large dipoles more than r²SCAN's do, so it probably exaggerates differences between layers. The slab's free faces can set its gap. The melt's height is fixed by an assumed volume for each oxide, which the added thickness mostly repeats.", "note": "This is one small glass. Its step scatters from glass to glass by 0.6 to 1.2 V, depending on the layer, so only the mean of many is a prediction. A state's shares are as the DFT code divides it among the atoms, and another division would give other shares.", "zero_of_the_shifts": "The blank only adds HfO₂ to HfO₂, which should shift nothing, yet its vacuum step lies 0.26 ± 0.05 V from that of the stack with no layer, for an unknown cause. So the zero of these shifts is unsure by about that much, and those from the blank were mostly more negative than the measured ones.", "threshold_shift_of_all_cells_V": {"mean": -0.401, "standard_error": 0.072, "cells": 128, "mean_from_the_stack_with_no_layer": -0.137}, "r2SCAN": {"vacuum_step_hafnia_less_silica_eV": -0.353, "slab_gap_eV": 2.381, "highest_filled_state_shares": {"Si": 0.0, "O": 0.95, "Hf": 0.05, "W": 0.0, "Y": 0.0}, "lowest_empty_state_shares": {"Si": 0.01, "O": 0.38, "Hf": 0.04, "W": 0.56, "Y": 0.01}, "threshold_shift_V": -1.02, "largest_force_left_eV_per_angstrom": 0.106, "dopants": {"W": {"effective_coordination_number": 5.13, "oxygen_bond_angstrom": 1.886, "share_of_its_oxygens_on_Si": 0.27, "share_of_its_oxygens_on_Hf": 0.55}, "Y": {"effective_coordination_number": 5.79, "oxygen_bond_angstrom": 2.311, "share_of_its_oxygens_on_Si": 0.15, "share_of_its_oxygens_on_Hf": 0.79}}, "Si_O_Si_bridges": 44, "oxygens_on_one_Si": 8, "O_O_bonds": 0}, "structure_from_the_learned_potentials": {"cell_angstrom": [10.5, 10.5, 29.0], "elements": "Si Si Si O Si O Si O O O O Si Si Si Si O O Si O Si Si O O Si O Si O O Si O O Si O Si O Si Si O Si Si Si O O O O O O O O Si O O O O Si O O O O O O O O O O O O O O O O O O Hf Hf O O O O O O O O O Hf O O O O O O O O Hf O O O Hf O Hf O O Hf O Hf Hf Hf O O O Hf O O Hf Hf O O Hf O O Hf Hf O O O Hf Hf O O Hf Hf O Hf O O O O Hf Hf O O Hf O O O O O W O Y Y Y O O O O Y O Y W O O O O O O Y", "tags": "10111100011101110101110110100110100001000111000001010100100100000101011121111211211122212221211122121122112222222211222211212111121121211212122111111111111111111111111", "positions_angstrom": [[3.189, 8.325, 12.562], [4.583, 10.281, 6.051], [4.504, 6.422, 10.431], [9.467, 8.218, 10.612], [9.008, 8.474, 12.162], [8.362, 3.607, 9.981], [7.96, 3.932, 8.436], [3.571, 0.845, 5.293], [2.392, 4.998, 7.555], [7.738, 1.777, 15.987], [5.77, 6.965, 9.575], [0.619, 7.303, 14.071], [2.43, 1.911, 5.81], [4.085, 3.378, 12.879], [4.292, 3.366, 10.148], [2.936, 0.677, 9.733], [4.439, 0.126, 7.654], [1.76, 3.399, 11.355], [9.932, 1.533, 7.309], [9.272, 4.607, 10.871], [9.484, 0.678, 11.157], [5.458, 4.142, 13.367], [4.771, 2.489, 8.831], [1.971, 0.379, 10.992], [4.891, 4.827, 10.548], [3.667, 1.329, 8.455], [3.151, 6.492, 9.611], [2.744, 3.464, 5.381], [8.448, 7.494, 6.607], [1.163, 2.038, 17.167], [1.836, 1.816, 11.798], [3.612, 7.319, 6.338], [4.257, 7.29, 11.798], [7.721, 10.218, 5.869], [0.664, 5.128, 5.689], [2.115, 6.365, 8.386], [6.062, 6.389, 8.076], [0.356, 4.143, 11.064], [2.249, 4.91, 5.93], [8.604, 1.15, 8.163], [9.87, 1.815, 5.705], [2.668, 3.543, 10.008], [8.983, 5.93, 9.98], [10.409, 5.857, 14.108], [9.361, 3.34, 5.368], [0.924, 1.578, 5.24], [7.606, 2.42, 7.978], [9.434, 7.773, 7.885], [8.337, 8.736, 5.567], [9.774, 7.199, 9.376], [4.711, 6.505, 7.216], [4.536, 2.534, 11.545], [7.852, 10.403, 7.482], [8.655, 10.099, 12.12], [9.651, 4.77, 6.111], [9.295, 4.494, 7.684], [0.754, 6.613, 9.187], [6.132, 10.405, 5.524], [3.072, 6.178, 5.281], [0.682, 7.685, 15.659], [4.128, 8.732, 5.751], [7.008, 7.414, 7.301], [8.808, 6.131, 5.777], [6.715, 4.896, 8.066], [2.352, 7.602, 7.347], [7.788, 8.236, 18.936], [8.712, 0.802, 5.126], [2.557, 9.505, 11.636], [2.51, 1.845, 7.437], [8.758, 0.842, 9.732], [7.725, 7.895, 12.976], [0.421, 0.06, 10.712], [8.867, 1.637, 23.801], [3.979, 6.9, 19.72], [6.162, 5.14, 17.537], [7.385, 6.456, 16.427], [4.032, 9.21, 13.631], [8.836, 3.388, 21.846], [4.049, 4.506, 17.836], [7.654, 5.447, 19.035], [1.182, 8.623, 23.874], [10.164, 8.61, 20.122], [5.654, 0.748, 15.092], [4.985, 5.734, 15.655], [4.991, 5.125, 22.331], [8.87, 8.63, 23.81], [8.834, 10.376, 21.854], [3.196, 8.104, 15.949], [6.111, 3.379, 22.034], [3.621, 1.63, 23.813], [8.839, 6.887, 21.845], [4.363, 1.671, 17.927], [0.866, 6.882, 22.045], [4.187, 3.285, 19.6], [2.33, 2.821, 19.408], [9.943, 5.054, 20.229], [3.622, 8.62, 23.801], [7.58, 6.878, 23.427], [10.254, 0.095, 17.913], [10.246, 5.134, 22.332], [10.073, 3.038, 15.13], [5.23, 6.856, 18.071], [7.575, 3.383, 23.427], [3.587, 6.859, 21.853], [6.478, 1.692, 17.633], [4.45, 10.404, 19.232], [10.247, 8.628, 22.344], [3.581, 10.382, 21.856], [3.582, 3.37, 21.847], [3.62, 5.116, 23.807], [10.247, 1.631, 22.339], [1.18, 1.631, 23.869], [1.177, 5.131, 23.865], [7.578, 10.38, 23.435], [3.348, 6.136, 16.684], [8.095, 9.488, 16.257], [0.859, 3.381, 22.048], [2.331, 10.377, 23.444], [6.431, 8.626, 23.858], [0.86, 10.378, 22.061], [8.59, 3.71, 19.551], [9.632, 1.995, 16.865], [6.426, 5.13, 23.856], [8.32, 1.814, 18.557], [8.867, 5.138, 23.798], [9.13, 6.884, 19.629], [8.915, 3.182, 13.546], [5.652, 3.249, 16.306], [4.918, 1.548, 20.304], [2.33, 6.873, 23.438], [6.8, 8.38, 17.2], [2.514, 7.036, 18.42], [4.99, 1.63, 22.337], [9.518, 3.813, 17.718], [6.428, 1.636, 23.86], [10.204, 1.607, 20.224], [7.429, 4.073, 14.705], [4.998, 8.624, 22.334], [1.247, 1.224, 19.031], [6.106, 10.38, 22.05], [4.792, 8.633, 20.175], [2.331, 3.377, 23.435], [6.112, 6.875, 22.036], [4.763, 5.146, 20.248], [2.661, 4.102, 12.568], [9.586, 1.971, 12.099], [4.936, 9.499, 17.253], [4.185, 9.534, 15.503], [2.448, 10.112, 18.886], [7.387, 9.992, 14.34], [3.064, 2.741, 16.421], [10.382, 5.378, 16.246], [6.511, 0.013, 18.741], [6.39, 3.383, 18.774], [4.06, 2.486, 14.254], [10.275, 8.38, 13.167], [6.634, 6.276, 14.324], [5.947, 8.477, 15.133], [8.662, 10.284, 19.575], [6.083, 2.639, 14.62], [3.07, 0.371, 15.753], [7.306, 1.84, 13.452], [10.185, 6.802, 17.964], [2.018, 4.824, 16.117], [8.631, 4.737, 12.335], [2.11, 7.392, 13.331], [0.892, 8.575, 17.713]]}, "structure_after_r2SCAN": {"cell_angstrom": [10.5, 10.5, 29.0], "elements": "Si Si Si O Si O Si O O O O Si Si Si Si O O Si O Si Si O O Si O Si O O Si O O Si O Si O Si Si O Si Si Si O O O O O O O O Si O O O O Si O O O O O O O O O O O O O O O O O O Hf Hf O O O O O O O O O Hf O O O O O O O O Hf O O O Hf O Hf O O Hf O Hf Hf Hf O O O Hf O O Hf Hf O O Hf O O Hf Hf O O O Hf Hf O O Hf Hf O Hf O O O O Hf Hf O O Hf O O O O O W O Y Y Y O O O O Y O Y W O O O O O O Y", "tags": "10111100011101110101110110100110100001000111000001010100100100000101011121111211211122212221211122121122112222222211222211212111121121211212122111111111111111111111111", "positions_angstrom": [[3.349, 8.358, 12.562], [4.583, 10.281, 6.051], [4.525, 6.437, 10.403], [9.591, 8.267, 10.56], [9.179, 8.488, 12.123], [8.399, 3.63, 9.975], [7.96, 3.932, 8.436], [3.571, 0.845, 5.293], [2.392, 4.998, 7.555], [8.267, 1.553, 15.747], [5.788, 6.987, 9.553], [0.795, 7.302, 14.005], [2.43, 1.911, 5.81], [4.18, 3.344, 12.864], [4.311, 3.378, 10.134], [2.984, 0.676, 9.741], [4.439, 0.126, 7.654], [1.812, 3.422, 11.384], [9.932, 1.533, 7.309], [9.309, 4.616, 10.89], [9.586, 0.677, 11.114], [5.571, 4.091, 13.323], [4.771, 2.489, 8.831], [2.055, 0.402, 11.026], [4.915, 4.842, 10.497], [3.667, 1.329, 8.455], [3.153, 6.511, 9.607], [2.744, 3.464, 5.381], [8.448, 7.494, 6.607], [1.57, 1.919, 17.032], [1.907, 1.836, 11.821], [3.612, 7.319, 6.338], [4.354, 7.335, 11.735], [7.721, 10.218, 5.869], [0.664, 5.128, 5.689], [2.115, 6.365, 8.386], [6.062, 6.389, 8.076], [0.406, 4.174, 11.085], [2.249, 4.91, 5.93], [8.604, 1.15, 8.163], [9.87, 1.815, 5.705], [2.688, 3.561, 10.017], [8.99, 5.964, 10.037], [10.61, 5.842, 14.002], [9.361, 3.34, 5.368], [0.924, 1.578, 5.24], [7.606, 2.42, 7.978], [9.434, 7.773, 7.885], [8.337, 8.736, 5.567], [9.793, 7.193, 9.367], [4.711, 6.505, 7.216], [4.595, 2.533, 11.504], [7.852, 10.403, 7.482], [8.812, 10.109, 12.115], [9.651, 4.77, 6.111], [9.295, 4.494, 7.684], [0.741, 6.552, 9.154], [6.132, 10.405, 5.524], [3.072, 6.178, 5.281], [0.891, 7.671, 15.572], [4.128, 8.732, 5.751], [7.008, 7.414, 7.301], [8.808, 6.131, 5.777], [6.715, 4.896, 8.066], [2.352, 7.602, 7.347], [8.334, 8.056, 18.817], [8.712, 0.802, 5.126], [2.682, 9.582, 11.72], [2.51, 1.845, 7.437], [8.807, 0.828, 9.717], [7.918, 7.873, 12.908], [0.524, 0.068, 10.672], [9.483, 1.447, 23.648], [4.561, 6.719, 19.604], [6.714, 5.004, 17.381], [7.896, 6.327, 16.302], [4.271, 9.137, 13.636], [9.452, 3.198, 21.694], [4.552, 4.363, 17.741], [8.173, 5.271, 18.93], [1.798, 8.433, 23.722], [10.728, 8.423, 19.96], [5.938, 0.752, 15.163], [5.445, 5.652, 15.57], [5.607, 4.936, 22.178], [9.486, 8.44, 23.658], [9.45, 10.187, 21.702], [3.438, 7.906, 15.899], [6.727, 3.189, 21.882], [4.237, 1.44, 23.66], [9.455, 6.698, 21.692], [4.913, 1.459, 17.824], [1.482, 6.692, 21.892], [4.8, 3.098, 19.466], [2.949, 2.582, 19.144], [10.478, 4.842, 20.074], [4.238, 8.431, 23.648], [8.196, 6.689, 23.274], [10.774, -0.096, 17.786], [10.862, 4.944, 22.179], [10.437, 3.022, 15.002], [5.797, 6.694, 17.972], [8.191, 3.193, 23.274], [4.203, 6.669, 21.7], [6.963, 1.475, 17.405], [4.912, 10.239, 19.183], [10.863, 8.439, 22.191], [4.197, 10.192, 21.703], [4.198, 3.18, 21.694], [4.236, 4.927, 23.654], [10.863, 1.441, 22.186], [1.796, 1.442, 23.716], [1.793, 4.941, 23.712], [8.194, 10.191, 23.282], [3.814, 5.942, 16.625], [8.466, 9.374, 16.165], [1.475, 3.191, 21.896], [2.947, 10.187, 23.292], [7.047, 8.437, 23.706], [1.476, 10.188, 21.908], [9.092, 3.519, 19.417], [10.08, 1.847, 16.71], [7.042, 4.94, 23.703], [8.793, 1.598, 18.386], [9.483, 4.948, 23.645], [9.668, 6.68, 19.5], [9.122, 3.119, 13.552], [6.035, 3.104, 16.221], [5.577, 1.373, 20.16], [2.946, 6.683, 23.285], [7.195, 8.324, 17.204], [3.063, 6.871, 18.364], [5.606, 1.441, 22.184], [9.926, 3.656, 17.557], [7.044, 1.446, 23.707], [10.721, 1.462, 20.072], [7.64, 3.982, 14.651], [5.614, 8.435, 22.181], [1.723, 1.052, 18.871], [6.722, 10.19, 21.898], [5.385, 8.454, 20.043], [2.947, 3.187, 23.283], [6.728, 6.685, 21.883], [5.366, 4.96, 20.106], [2.76, 4.094, 12.584], [9.713, 1.984, 12.02], [5.196, 9.253, 17.268], [4.467, 9.329, 15.528], [2.929, 9.963, 18.852], [7.673, 10.025, 14.351], [3.491, 2.588, 16.457], [10.786, 5.251, 16.116], [6.994, -0.261, 18.467], [6.908, 3.196, 18.573], [4.238, 2.363, 14.181], [10.454, 8.392, 13.107], [7.082, 6.21, 14.248], [6.246, 8.462, 15.134], [9.19, 10.085, 19.428], [6.252, 2.587, 14.482], [3.385, 0.187, 15.808], [7.428, 1.815, 13.305], [10.758, 6.576, 17.876], [2.453, 4.694, 16.031], [8.695, 4.7, 12.368], [2.271, 7.393, 13.262], [1.404, 8.393, 17.636]]}, "run_times": ["melt and quench of 2 cells with the learned potential PET-MAD, 64 runs (167 atoms): 2,083 to 6,681 s each on 4 vCPUs (AMD EPYC, Intel Xeon).", "r²SCAN relaxation, 128 runs (167 atoms): 107 to 625 s each on 16 vCPUs (AMD EPYC, Intel Xeon).", "HSE06 single point, 4 runs (167 atoms): 434 to 575 s each on 16 vCPUs (AMD EPYC)."]}